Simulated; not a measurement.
{"material": "amorphous SiO₂/largely crystalline HfO₂ with an oxide layer of 75% Ac and 25% Ce", "family": "dipole layers between amorphous silica and largely crystalline hafnia", "design": {"dopant": "Ac", "codopant": "Ce", "share": 25}, "added_cations_1e14_per_cm2": {"Ac": 5.44, "Ce": 1.81}, "method": "Learned potentials made this structure. NEP89 quenched the two films, and PET-MAD relaxed them, and then, with every mass set to 25 u, melted the middle of the stack at 5000 K, held it at 3200 K for 4.5 ps, cooled it to 1400 K in 9 ps and then to 100 K, and relaxed it. r²SCAN at 500 eV (PAW, Γ point, dipole correction) then relaxed it for up to 12 steps, towards 0.12 eV/Å. Atoms tagged 0 stayed where the potentials put them, and those tagged 2 moved as one body. The undoped stacks' and crystalline oxides' values were calculated beforehand in the DFT code, with the same PAW files. A threshold shift is the vacuum step of a blank, which is the same stack with a layer of HfO₂, less this stack's.", "check_against_measurements": "This method missed its check: for six elements, differences between mean shifts were 0.32 V off, where 0.25 was allowed and predicting no change gives 0.44. That supports a large change's direction, and not its size. The other quantities are unchecked. No measured shift was compared for Ac. No measured shift was compared for Ce.", "limits": "There is no silicon channel, gate metal or fixed charge, and the layer was put at the interface by hand. The potentials have no explicit long-range electrostatics. PET-MAD's energies favour large dipoles more than r²SCAN's do, so it probably exaggerates differences between layers. The slab's free faces can set its gap. The melt's height is fixed by an assumed volume for each oxide, which the added thickness mostly repeats.", "note": "This is one small glass. Its step scatters from glass to glass by 0.6 to 1.2 V, depending on the layer, so only the mean of many is a prediction. A state's shares are as the DFT code divides it among the atoms, and another division would give other shares.", "zero_of_the_shifts": "The blank only adds HfO₂ to HfO₂, which should shift nothing, yet its vacuum step lies 0.26 ± 0.05 V from that of the stack with no layer, for an unknown cause. So the zero of these shifts is unsure by about that much, and those from the blank were mostly more negative than the measured ones.", "threshold_shift_of_all_cells_V": {"mean": -0.518, "standard_error": 0.067, "cells": 126, "mean_from_the_stack_with_no_layer": -0.249}, "r2SCAN": {"vacuum_step_hafnia_less_silica_eV": -0.431, "slab_gap_eV": 1.147, "highest_filled_state_shares": {"Si": 0.0, "O": 0.94, "Hf": 0.04, "Ce": 0.01, "Ac": 0.01}, "lowest_empty_state_shares": {"Si": 0.0, "O": 0.03, "Hf": 0.0, "Ce": 0.97, "Ac": 0.0}, "threshold_shift_V": -1.175, "largest_force_left_eV_per_angstrom": 0.048, "dopants": {"Ac": {"effective_coordination_number": 6.15, "oxygen_bond_angstrom": 2.549, "share_of_its_oxygens_on_Si": 0.44, "share_of_its_oxygens_on_Hf": 0.52}, "Ce": {"effective_coordination_number": 4.42, "oxygen_bond_angstrom": 2.194, "share_of_its_oxygens_on_Si": 0.4, "share_of_its_oxygens_on_Hf": 0.4}}, "Si_O_Si_bridges": 42, "oxygens_on_one_Si": 12, "O_O_bonds": 0}, "structure_from_the_learned_potentials": {"cell_angstrom": [10.5, 10.5, 30.0], "elements": "Si Si O O Si O O Si O Si Si Si O O O O Si Si O O O O Si O O O O O Si O Si O O O O O Si O Si O Si O O O O O O O O O Si O Si Si Si Si O Si O O O O O Si Si O O O O O O Si O Hf O Hf O O O O O O O O O Hf O Hf Hf O O O O O O Hf Hf O Hf Hf O O O O O O Hf Hf O Hf Hf Hf O O Hf O Hf O O Hf O Hf O O Hf Hf O Hf O O O O O O Hf O O O O Hf O Hf O O Ce Ac Ac O O O O Ce O Ac O Ac O Ac Ac O O O O O O", "tags": "011000010001101000101101010110100101011010111000000101110001111011010101222121111121211212211212111121122221112122212222222212112221112211221111111111111111111111111", "positions_angstrom": [[4.136, 7.156, 6.405], [7.567, 0.607, 11.542], [6.015, 0.485, 11.063], [8.192, 3.64, 8.724], [0.783, 10.255, 6.057], [3.46, 0.611, 9.089], [5.888, 6.121, 8.624], [3.645, 6.664, 11.62], [10.328, 5.417, 8.002], [1.398, 2.364, 6.551], [1.23, 7.497, 5.976], [5.096, 7.007, 14.265], [8.514, 9.854, 11.102], [1.045, 3.868, 6.127], [5.34, 3.793, 11.031], [9.166, 0.664, 8.922], [3.33, 0.616, 7.482], [4.938, 7.411, 9.021], [4.39, 6.241, 12.998], [4.761, 0.127, 6.943], [3.098, 5.349, 16.153], [9.119, 7.314, 11.689], [5.347, 4.935, 7.602], [2.944, 10.499, 11.574], [4.253, 4.158, 8.511], [4.255, 8.17, 14.963], [7.31, 9.97, 7.158], [0.568, 6.137, 10.278], [9.565, 8.635, 10.819], [4.71, 5.647, 6.286], [8.652, 3.418, 10.27], [0.608, 2.029, 7.932], [0.932, 1.259, 5.422], [1.075, 0.82, 10.142], [3.703, 7.352, 7.964], [3.2, 5.301, 10.809], [5.804, 9.42, 7.227], [3.135, 2.604, 10.651], [9.993, 5.899, 11.512], [8.168, 1.87, 6.777], [10.46, 1.576, 9.3], [9.794, 10.191, 6.654], [2.564, 7.803, 12.04], [2.3, 10.381, 15.984], [1.652, 9.811, 13.616], [0.265, 6.257, 5.533], [1.03, 7.616, 7.606], [5.348, 8.243, 6.158], [2.071, 10.156, 7.076], [5.714, 8.797, 8.73], [7.937, 3.423, 7.15], [10.168, 2.874, 10.188], [8.584, 0.428, 7.401], [2.639, 1.049, 10.367], [4.005, 4.011, 10.163], [1.908, 9.292, 12.14], [6.418, 3.913, 6.973], [10.377, 4.962, 6.44], [2.784, 7.264, 5.548], [4.618, 7.428, 10.583], [0.516, 9.132, 11.34], [8.774, 4.814, 11.103], [10.432, 5.555, 13.006], [0.256, 6.779, 8.771], [1.09, 0.148, 14.911], [7.889, 2.21, 11.078], [2.973, 2.084, 6.852], [9.731, 8.023, 9.295], [0.846, 8.879, 5.206], [5.538, 5.782, 15.325], [8.918, 4.305, 6.195], [4.613, 5.403, 16.678], [3.575, 0.238, 24.73], [10.195, 7.235, 23.266], [6.061, 1.986, 22.966], [6.304, 0.202, 18.464], [6.059, 5.485, 22.973], [6.897, 5.457, 19.142], [9.088, 4.214, 15.462], [7.302, 8.755, 18.715], [4.755, 9.044, 19.147], [9.987, 2.06, 19.219], [0.81, 8.984, 22.974], [7.349, 0.8, 13.148], [0.808, 5.486, 22.98], [0.737, 7.194, 19.503], [0.79, 7.458, 17.37], [2.282, 1.986, 24.358], [6.032, 3.555, 19.223], [8.824, 3.734, 24.735], [8.784, 1.991, 22.771], [7.411, 0.222, 20.395], [9.887, 0.232, 21.11], [3.537, 1.993, 22.774], [4.636, 0.238, 21.206], [10.195, 3.735, 23.263], [6.008, 7.315, 19.361], [2.167, 0.273, 20.958], [0.745, 3.771, 19.392], [8.538, 1.955, 20.614], [6.06, 8.984, 22.971], [4.7, 7.06, 20.945], [9.93, 8.882, 19.271], [3.536, 8.983, 22.778], [3.573, 3.735, 24.733], [8.782, 5.484, 22.778], [2.281, 5.484, 24.363], [3.39, 9.098, 20.709], [4.725, 1.587, 14.252], [8.493, 8.993, 20.66], [2.281, 8.984, 24.361], [0.7, 0.244, 19.483], [8.824, 0.238, 24.725], [8.822, 7.235, 24.736], [7.53, 8.984, 24.359], [9.926, 7.161, 21.135], [10.198, 0.236, 23.258], [6.382, 3.734, 24.784], [3.532, 5.484, 22.776], [7.532, 1.986, 24.355], [3.572, 7.234, 24.731], [4.948, 0.236, 23.26], [6.385, 0.237, 24.784], [1.132, 3.734, 24.79], [3.423, 1.88, 20.618], [7.53, 5.484, 24.361], [1.981, 9.041, 19.18], [8.511, 5.445, 20.645], [1.135, 0.236, 24.784], [1.132, 7.237, 24.794], [6.382, 7.236, 24.787], [7.597, 0.075, 16.797], [0.113, 0.13, 17.565], [9.082, 7.177, 15.664], [4.944, 3.735, 23.259], [8.784, 8.981, 22.776], [2.181, 7.262, 20.963], [7.417, 7.273, 20.87], [0.81, 1.987, 22.971], [4.945, 7.233, 23.26], [4.811, 1.819, 19.068], [3.195, 5.468, 20.752], [9.924, 5.475, 19.155], [9.923, 3.787, 21.108], [9.426, 8.887, 16.924], [8.114, 5.801, 14.078], [0.661, 5.483, 15.889], [4.829, 6.624, 17.756], [0.817, 3.593, 17.331], [2.021, 5.521, 19.099], [4.698, 3.891, 20.809], [5.201, 2.004, 12.332], [7.344, 2.117, 18.647], [3.186, 2.039, 16.72], [2.178, 3.658, 20.866], [3.18, 8.524, 17.104], [4.911, 0.103, 16.944], [6.131, 10.062, 14.894], [9.458, 2.1, 16.544], [5.052, 4.004, 17.378], [0.987, 1.768, 15.008], [7.407, 3.628, 20.796], [6.499, 7.692, 13.852], [10.106, 10.02, 15.152], [2.086, 1.85, 18.97]]}, "structure_after_r2SCAN": {"cell_angstrom": [10.5, 10.5, 30.0], "elements": "Si Si O O Si O O Si O Si Si Si O O O O Si Si O O O O Si O O O O O Si O Si O O O O O Si O Si O Si O O O O O O O O O Si O Si Si Si Si O Si O O O O O Si Si O O O O O O Si O Hf O Hf O O O O O O O O O Hf O Hf Hf O O O O O O Hf Hf O Hf Hf O O O O O O Hf Hf O Hf Hf Hf O O Hf O Hf O O Hf O Hf O O Hf Hf O Hf O O O O O O Hf O O O O Hf O Hf O O Ce Ac Ac O O O O Ce O Ac O Ac O Ac Ac O O O O O O", "tags": "011000010001101000101101010110100101011010111000000101110001111011010101222121111121211212211212111121122221112122212222222212112221112211221111111111111111111111111", "positions_angstrom": [[4.136, 7.156, 6.405], [7.653, 0.596, 11.415], [6.174, 0.474, 10.754], [8.192, 3.64, 8.724], [0.783, 10.255, 6.057], [3.46, 0.611, 9.089], [5.888, 6.121, 8.624], [3.699, 6.549, 11.592], [10.328, 5.417, 8.002], [1.398, 2.364, 6.551], [1.23, 7.497, 5.976], [5.258, 6.662, 14.178], [8.666, 9.846, 11.108], [1.045, 3.868, 6.127], [5.345, 3.575, 11.0], [9.166, 0.664, 8.922], [3.33, 0.616, 7.482], [4.938, 7.411, 9.021], [4.483, 6.014, 12.892], [4.761, 0.127, 6.943], [3.269, 4.537, 15.987], [9.283, 7.308, 11.726], [5.347, 4.935, 7.602], [2.991, 10.406, 11.498], [4.253, 4.158, 8.511], [4.424, 7.831, 14.862], [7.31, 9.97, 7.158], [0.642, 6.141, 10.245], [9.639, 8.578, 10.766], [4.71, 5.647, 6.286], [8.712, 3.444, 10.253], [0.608, 2.029, 7.932], [0.932, 1.259, 5.422], [1.042, 0.814, 10.166], [3.703, 7.352, 7.964], [3.241, 5.222, 10.754], [5.804, 9.42, 7.227], [3.082, 2.562, 10.63], [10.093, 5.874, 11.502], [8.168, 1.87, 6.777], [10.459, 1.588, 9.301], [9.794, 10.191, 6.654], [2.626, 7.676, 12.052], [2.337, 9.967, 15.781], [1.495, 9.662, 13.41], [0.265, 6.257, 5.533], [1.03, 7.616, 7.606], [5.348, 8.243, 6.158], [2.071, 10.156, 7.076], [5.714, 8.797, 8.73], [7.937, 3.423, 7.15], [10.238, 2.942, 10.121], [8.584, 0.428, 7.401], [2.606, 1.014, 10.357], [4.024, 3.914, 10.156], [1.953, 9.155, 12.003], [6.418, 3.913, 6.973], [10.377, 4.962, 6.44], [2.784, 7.264, 5.548], [4.638, 7.394, 10.581], [0.69, 8.989, 11.017], [8.81, 4.849, 11.062], [10.568, 5.382, 12.93], [0.256, 6.779, 8.771], [1.09, -0.122, 14.815], [8.046, 2.194, 11.068], [2.973, 2.084, 6.852], [9.638, 7.934, 9.242], [0.846, 8.879, 5.206], [5.634, 5.366, 15.168], [8.918, 4.305, 6.195], [4.752, 4.861, 16.519], [3.692, -0.29, 24.585], [10.311, 6.708, 23.122], [6.178, 1.459, 22.822], [6.387, -0.306, 18.344], [6.175, 4.958, 22.829], [7.046, 4.953, 18.986], [9.192, 3.78, 15.392], [7.424, 8.225, 18.578], [4.885, 8.546, 19.0], [10.102, 1.544, 19.116], [0.926, 8.456, 22.829], [7.243, 0.713, 12.99], [0.924, 4.959, 22.835], [0.866, 6.689, 19.363], [0.94, 7.006, 17.243], [2.398, 1.459, 24.214], [6.173, 3.043, 19.079], [8.94, 3.207, 24.59], [8.901, 1.464, 22.626], [7.527, -0.3, 20.262], [9.998, -0.294, 20.982], [3.654, 1.465, 22.63], [4.766, -0.29, 21.063], [10.311, 3.208, 23.118], [6.13, 6.789, 19.199], [2.298, -0.235, 20.847], [0.874, 3.252, 19.296], [8.643, 1.429, 20.482], [6.176, 8.457, 22.826], [4.821, 6.553, 20.79], [10.046, 8.369, 19.136], [3.652, 8.456, 22.633], [3.689, 3.208, 24.588], [8.898, 4.957, 22.633], [2.397, 4.957, 24.218], [3.52, 8.581, 20.571], [4.713, 1.267, 14.087], [8.601, 8.462, 20.51], [2.397, 8.457, 24.217], [0.829, -0.254, 19.383], [8.94, -0.289, 24.58], [8.938, 6.708, 24.592], [7.646, 8.456, 24.214], [10.04, 6.647, 20.992], [10.314, -0.292, 23.113], [6.499, 3.207, 24.639], [3.649, 4.957, 22.632], [7.648, 1.459, 24.21], [3.689, 6.707, 24.586], [5.064, -0.291, 23.115], [6.501, -0.29, 24.639], [1.249, 3.206, 24.645], [3.556, 1.376, 20.481], [7.646, 4.957, 24.216], [2.095, 8.537, 19.085], [8.634, 4.939, 20.491], [1.251, -0.291, 24.64], [1.248, 6.71, 24.649], [6.498, 6.709, 24.642], [7.704, -0.439, 16.708], [0.261, -0.35, 17.465], [9.236, 6.765, 15.577], [5.06, 3.208, 23.114], [8.9, 8.454, 22.631], [2.296, 6.738, 20.833], [7.52, 6.752, 20.73], [0.926, 1.46, 22.826], [5.061, 6.706, 23.116], [4.957, 1.322, 18.966], [3.322, 4.958, 20.608], [10.043, 4.973, 19.007], [10.045, 3.28, 20.979], [9.565, 8.438, 16.809], [8.207, 5.344, 14.016], [0.772, 4.99, 15.836], [4.88, 6.093, 17.602], [0.926, 3.067, 17.257], [2.135, 4.995, 18.968], [4.827, 3.393, 20.658], [5.144, 1.686, 12.219], [7.484, 1.604, 18.511], [3.169, 1.732, 16.544], [2.311, 3.154, 20.763], [3.306, 8.172, 16.978], [5.028, -0.341, 16.798], [6.286, 9.7, 14.776], [9.467, 1.642, 16.522], [5.334, 3.501, 17.196], [1.092, 1.49, 14.936], [7.535, 3.116, 20.655], [6.673, 7.319, 13.785], [10.07, 9.826, 15.068], [2.203, 1.36, 18.882]]}, "run_times": ["melt and quench of 2 cells with the learned potential PET-MAD, 64 runs (165 atoms): 2,107 to 7,137 s each on 4 vCPUs (AMD EPYC, Intel Xeon).", "r²SCAN relaxation, 128 runs (165 atoms): 450 to 18,720 s each on 16 vCPUs (AMD EPYC, Intel Xeon).", "HSE06 single point, 4 runs (165 atoms): 809 to 3,202 s each on 16 vCPUs (AMD EPYC, Intel Xeon)."]}